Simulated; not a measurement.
{"formula": "Ag(O2)F2", "space_group": "C2/m", "property": "relaxed structure and formation energy", "method": {"name": "r²SCAN+rVV10", "program": "dft", "known_error": "On crystals of molecules or chains in our tests, it missed measured formation enthalpies by 0.07 eV per atom and volumes by 3% on average; but in 131 F-rich crystals, r²SCAN+rVV10, mostly without a U, made every volume smaller than the measured one, by 6% on average. Its competing phases and elements may have used any of our builds. Put on one zero, their energies agreed within 0.13 meV per atom in nine of ten, but about one magnetic run in fifty ended in another state."}, "notes": ["DFT took every step of the relaxation. No distortion of lower symmetry was looked for, except any that an order of spins or orbitals brings, so the crystal may be unstable against one.", "The hull is built from a list of measured and predicted phases of these elements, in the same method. Most of those were relaxed by a learned potential and then loosely by DFT, which in a few left the potential's cell as it was.", "In our tests the cohesive energies of 22 transition metals missed by 0.4 eV per atom on average, and a compound carries its elements' errors in proportion.", "The formation energy is relative to fcc Ag, O₂ molecules and F₂ molecules.", "Our list of phases has no other structure of this formula, so none was compared.", "Its gap is called direct or indirect in the zone of the magnetic cell, which is twice as large as the crystal's primitive cell and folds its bands.", "Without a U, the gap in r²SCAN+rVV10 of a compound with moments on an open d shell can be several times too narrow.", "r²SCAN+rVV10 can choose the wrong magnetic order, or give one to a crystal that really has none."], "caution": "Some of these results are doubtful; see the notes after them.", "structure": {"cell": {"a": 6.828, "b": 3.283, "c": 6.555, "beta": 88.46}, "sites": [["Ag", "2a", 0, 0, 0], ["O", "4i", 0.0723, 0, 0.5507], ["F", "4i", 0.3624, 0, 0.8627]], "relaxed_in": "r²SCAN+rVV10", "before_relaxation": {"source": "a calculated one from the Alexandria database", "space_group": "C2/m", "cell": {"a": 6.868, "b": 3.42, "c": 7.873, "beta": 94.82}, "sites": [["Ag", "2a", 0, 0, 0], ["O", "4i", 0.0614, 0, 0.5613], ["F", "4i", 0.3619, 0, 0.8784]]}}, "values": {"formation_energy_eV_per_atom": -0.775, "energy_above_hull_meV_per_atom": 58, "cohesive_energy_eV_per_atom": 2.9, "band_gap_eV": 0.59, "gap_is_direct": false, "least_direct_gap_eV": 0.6, "density_g_per_cm3": 4.02, "volume_Å3_per_atom": 14.69, "magnetic_order": "antiferromagnetic", "kind_of_order_is_decided_in_this_method": true, "net_moment_μB_per_formula_unit": 0.0, "dimensions_of_bonding": 1, "is_polar": false, "nearest_neighbours_Å": {"O–O": 1.21, "Ag–F": 2.11}, "neighbours": {"Ag": "6 F (4 at 2.11 and 2 at 2.61 Å) and 2 O at 2.97 Å", "O": "1 O at 1.21 Å and 1 Ag at 2.97 Å (O–O–Ag 115°)", "F": "3 Ag (2 at 2.11 and 1 at 2.61 Å, the nearest two 102° apart)"}, "shortest_distances_of_other_pairs_Å": {"Ag–Ag": 3.28}, "lowest_mixture_of_other_formulas": [{"formula": "AgF2", "space_group": "Pbca", "share_of_atoms": 0.6, "formation_energy_eV_per_atom": -1.343, "structure_is_from": "the Materials Project"}, {"formula": "O2", "space_group": "C2/m", "share_of_atoms": 0.4, "formation_energy_eV_per_atom": -0.068, "structure_is_from": "the Materials Project"}], "energy_above_that_mixture_meV_per_atom": 58}, "notes_on_the_results": {"notes": ["Through its 2 O and 6 F, Ag shares edges with 6 Ag.", "The strongest bonds, judged by their lengths, form chains and separate O₂ groups, and the shortest contact between those is Ag–F at 2.61 Å. That joins two of one kind of part, and not parts of different kinds.", "Started from a learned potential's guess instead, DFT relaxes the crystal into another form, which isn't clearly lower.", "In its magnetic order, a distortion strains the crystal by up to 0.5% and shifts atoms by up to 0.02 Å, which is averaged out in the structure that is given."]}, "run_times": {"relaxation_and_ground_state": ["The learned potential PET-MAD, first guess at the structure, which DFT may not use (5 atoms): 9 s on 4 vCPUs (AMD EPYC).", "r²SCAN+rVV10 single point, 21 runs (5 atoms): from 4 s (288 k-points, light settings) to 17 s (480 k-points, spin-polarised, light settings) on 4 vCPUs, summing to 3.3 min.", "r²SCAN+rVV10 single point, 29 runs (spin-polarised): from 4 s (10 atoms, 150 k-points, light settings) to 19 s (20 atoms, 108 k-points, light settings) on 16 vCPUs, summing to 4.5 min.", "r²SCAN+rVV10 relaxation, unconverged (5 atoms, 576 k-points, spin-polarised, 30 steps): 5.7 min on 16 vCPUs (AMD EPYC).", "r²SCAN+rVV10 relaxation, 14 runs (spin-polarised): from 7 s (5 atoms, 288 k-points, 2 steps) to 94 s (20 atoms, 72 k-points, 23 steps) on 16 vCPUs, summing to 4.7 min.", "r²SCAN+rVV10 relaxation (5 atoms, 128 k-points, spin-polarised, 2 steps): 10 s on 4 vCPUs (AMD EPYC).", "r²SCAN+rVV10 single point (20 atoms, 120 k-points, spin-polarised, light settings): 31 s on 16 vCPUs (AMD EPYC).", "r²SCAN+rVV10 single point with band energies, 3 runs (10 atoms, 270 k-points, spin-polarised): from 10 s (bands at 15 k-points) to 23 s (bands at 436 k-points) on 16 vCPUs (AMD EPYC), summing to 47 s.", "Together these used 4.5 vCPU-hours."]}}